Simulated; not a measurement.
{"formula": "Zr2PdPt5", "space_group": "Pbam", "property": "orbital make-up of the electronic states", "method": {"name": "r²SCAN, with Löwdin's projections of the states", "program": "our DFT code", "known_error": "In our tests on 61 crystals, our DFT code and VASP agreed within 0.05 eV on a centre and 1 point on a share nine times in ten, but another choice of orbitals often changes a share by 10 to 60% of itself, and typically moves a centre by 0.1 eV, or by 0.3 for an early metal's d and 0.7 for a metal's p."}, "notes": ["Our DFT code projects the states on free atoms' orbitals, made orthogonal by Löwdin's method, and our own script averages over energy, so counts and shares are approximate.", "A shell's centre is the mean energy of the middle 80% of its filled states, over all its element's atoms, and its marks are the means around their 10% and 90% points. Its count includes its share of the bonds, so a formally empty shell has one too.", "Energies are from the Fermi level, and states are counted down to −12 eV, or −17 for Zr 4d. A shell may have gaps between its marks, so its centre is a mean and needn't be a level. Weight in a distant band can pull a mark far out, and the centre too.", "Densities of states are of both spins, and are converged to about 5%, except beside narrow peaks and in dips. Those at the Fermi level are averaged over about 0.1 eV, so beside a steep edge they take in its tail.", "The rest of the states lies in shells that aren't named, such as most elements' outer s, or in no orbital, as between the atoms. Most metals' empty p shells aren't projected on, so their neighbours' counts and shares take in part of that weight.", "These states are calculated without spin–orbit coupling, which would split Pt 5d."], "structure": {"cell": {"a": 5.677, "b": 11.359, "c": 4.023}, "sites": [["Zr", "4g", 0.2491, 0.375, 0], ["Pd", "2b", 0, 0, 0.5], ["Pt", "2d", 0, 0.5, 0.5], ["Pt", "4g", 0.2494, 0.1244, 0], ["Pt", "4h", 0.0002, 0.7498, 0.5]], "relaxed_in": "r²SCAN", "starting_structure": "a calculated one from the Alexandria database"}, "values": {"filled_shells": {"Zr 4d": {"electrons_per_atom": 2.9, "centre_eV": -4.58, "lower_mark_eV": -7.0, "upper_mark_eV": -1.9}, "Pd 4d": {"electrons_per_atom": 9.2, "centre_eV": -4.19, "lower_mark_eV": -6.3, "upper_mark_eV": -2.2}, "Pt 5d": {"electrons_per_atom": 9.0, "centre_eV": -4.47, "lower_mark_eV": -6.6, "upper_mark_eV": -2.2}}, "states_at_the_fermi_level_per_eV_per_atom": 0.13, "mean_states_per_eV_per_atom_in_ranges_from_the_fermi_level": {"−1.5 to 0 eV": 0.24, "−0.3 to 0 eV": 0.052, "0 to 0.3 eV": 0.42, "0 to 1.5 eV": 1.16}, "shares_at_the_fermi_level_percent": {"Zr 4d": 50, "Pt 5d": 17, "Pd 4d": 4, "the rest": 29}, "states_at_the_fermi_level_per_eV_per_atom_of_its_element": {"Zr 4d": 0.26, "Pd 4d": 0.041, "Pt 5d": 0.036}}, "ground_state": {"method": "r²SCAN", "program": "our DFT code", "energy_above_hull_meV_per_atom": 6, "magnetic_order": "none"}, "notes_on_the_results": {"notes": ["Within 1.5 eV of the Fermi level the density of states, per eV and atom and averaged over about 0.1 eV, is highest (1.70) at +0.60 eV. It stays above half of that from +0.28 to +1.28 eV. Within 1.5 eV of the Fermi level it is lowest (0.026) at −0.40 eV."]}, "run_times": {"this_property": ["Our DFT code, r²SCAN single point with density of states (16 atoms, 162 k-points, 1,152-point k-mesh for the density of states): 42 s on 16 vCPUs (AMD EPYC)."]}}